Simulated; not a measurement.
{"formula": "MnHfTaO6", "space_group": "P4_2nm", "property": "band gap and magnetic moments under pressure", "method": {"name": "r²SCAN+U (U = 1.7 eV on Mn), from cells of slightly less and more volume with the shape and atoms relaxed, at 0 K", "program": "dft", "known_error": "In our tests of r²SCAN on nine mostly stiff crystals without moments, the gap's dE/d ln V was on average 1.0 eV from the measured one and its dE/dP 7 meV per GPa, though a soft crystal's error per GPa can be many times that, and those tests say nothing of a magnet's slopes."}, "notes": ["The slopes leave out spin–orbit coupling, which can change them.", "The remaining notes are on the crystal's structure and ground state.", "In our tests on oxides, the gap in r²SCAN with a U missed measured ones by 0.5 eV on average, and was about as often too wide as too narrow.", "r²SCAN+U can choose the wrong magnetic order, or give one to a crystal that really has none."], "caution": "Some of these results are doubtful; see the notes after them.", "values": {"gap_slope_with_pressure_meV_per_GPa": null, "gap_slope_with_log_volume_eV": null, "least_direct_gap_slope_with_log_volume_eV": null, "log_moment_slope_with_log_volume": null, "hydrostatic_bulk_modulus_GPa": null}, "structure": {"cell": {"a": 4.782, "c": 9.186}, "sites": [["Mn", "2a", 0, 0, 0], ["Hf", "2a", 0, 0, 0.3327], ["Ta", "2a", 0, 0, 0.6655], ["O", "4c", 0.1899, 0.1899, 0.5096], ["O", "4c", 0.1883, 0.1883, 0.8368], ["O", "4c", 0.1994, 0.1994, 0.1625]], "relaxed_in": "r²SCAN+U (U = 1.7 eV on Mn)", "starting_structure": "a calculated one from the Alexandria database"}, "ground_state": {"method": "r²SCAN+U", "program": "dft", "energy_above_hull_meV_per_atom": 39, "band_gap_eV": 1.26, "band_gap_with_spin_orbit_eV": 1.24, "magnetic_order": "antiferromagnetic"}, "notes_on_the_results": {"notes": ["Under pressure the cell has a strain that costs next to nothing, so no slope is given.", "A small strain leads to a lower energy, so the structure may be unstable, and these results are for it with its symmetry kept."]}, "run_times": {"this_property": ["r²SCAN+U relaxation in a fixed cell, 5 runs (36 atoms, 90 k-points, spin-polarised): from 4.4 min (13 steps) to 5.7 min (14 steps) on 16 vCPUs (AMD EPYC), summing to 26 min."]}}